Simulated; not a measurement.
{"formula": "NaAgAl2Te4", "space_group": "I-4", "property": "refractive index and optical absorption", "method": {"name": "r²SCAN+rVV10 by independent particles, moved to HSE06's gap, without excitons, local fields, phonons or spin–orbit coupling", "program": "dft", "known_error": "In our tests on 54 crystals with direct gaps over 1.2 eV, it missed the refractive index measured below the gap by 3% on average, while Abbe numbers were about a quarter too high, and absorption near the edge was often only half the measured."}, "notes": ["If p, d or f levels of Te form a band edge, spin–orbit coupling mixes them, which can shrink the spread between polarisations.", "The onsets share the error of HSE06's gap. In our tests on 80 compounds of Cu or Ag, HSE06 missed the measured gap by 0.35 eV on average, and was usually too narrow.", "The remaining notes are on the crystal's structure and ground state.", "r²SCAN+rVV10 puts Cu's and Ag's filled d levels too high, so such a compound's gap is typically 0.6 to 1.1 eV too narrow, and can close.", "With spin–orbit coupling a gap in r²SCAN+rVV10 is usually too narrow, so it needn't be nearer the real one than the gap without."], "caution": "Some of these results are doubtful; see the notes after them.", "structure": {"cell": {"a": 6.638, "c": 11.567}, "sites": [["Na", "2a", 0, 0, 0], ["Ag", "2c", 0, 0.5, 0.25], ["Al", "2b", 0, 0, 0.5], ["Al", "2d", 0, 0.5, 0.75], ["Te", "8g", 0.2143, 0.2401, 0.63]], "relaxed_in": "r²SCAN+rVV10", "starting_structure": "a calculated one from the Open Quantum Materials Database"}, "values": {"refractive_index_at_long_wavelengths": 2.52, "electronic_permittivity": 6.33, "refractive_index_at_589_nm": 2.75, "refractive_index_at_589_nm_by_polarisation": {"across c": 2.77, "along c": 2.72}, "birefringence_at_long_wavelengths": 0.059, "birefringence_at_589_nm": 0.053, "abbe_number": null, "onset_of_direct_absorption_at_1_per_μm_eV": 2.65, "onset_above_band_gap_eV": 0.22, "onset_of_direct_absorption_at_10_per_μm_eV": 3.19, "direct_absorption_at_589_nm_per_μm": 0, "efficiency_of_an_ideal_solar_cell_0.5_μm_thick_by_direct_absorption_percent": 10.3}, "ground_state": {"method": "r²SCAN+rVV10", "program": "dft", "energy_above_hull_meV_per_atom": 31, "magnetic_order": "none"}, "notes_on_the_results": {"notes": ["Every transition is moved up by 0.41 eV, which makes the least direct gap 2.43 eV, as in HSE06. That is also its band gap.", "The transition across r²SCAN+rVV10's least direct gap, at Γ, is allowed: its Kane energy 2|p|²/m is 2.74 eV, as a mean over polarisations (0.00 across c and 8.2 along c).", "Some polarisation reaches 1 per μm at 2.47 eV, and at 2.72 eV all of them do, a spread of 0.26 eV. By axis, it is first reached at 2.72 eV across c and 2.47 eV along c.", "Up to 9 eV, the mean ε₂, smoothed by 0.1 eV, has a peak of 11 at 5.1 eV.", "The mean index rises by 0.2501 from 656 to 486 nm, for an Abbe number of 7.0, which doesn't count, since the crystal absorbs at or near those wavelengths.", "Sunlight (AM1.5G) offers 7.1 mA/cm² above the band gap of 2.43 eV, of which a film 500 nm thick on a mirror, with no reflection at its front, absorbs 5.3. With only the radiative loss of a perfect absorber with that gap, a film's efficiency would be 10.3%.", "Spin–orbit coupling, which is left out, narrows the least direct gap by 0.20 eV, and may move the onsets by as much."]}, "run_times": {"this_property": ["HSE06 single point with band energies (8 atoms, 32 k-points, bands at 5 k-points): 27 s on 16 vCPUs (Intel Xeon).", "r²SCAN+rVV10 single point with independent-particle optics (8 atoms, 75 k-points, 94 bands, k·p interpolation between the k-points): 55 s on 4 vCPUs (Intel Xeon).", "r²SCAN+rVV10 single point with independent-particle optics (8 atoms, 75 k-points, 1 k-point for the optics, 17 empty bands): 57 s on 4 vCPUs (Intel Xeon).", "Together these used 15 vCPU-minutes."]}}